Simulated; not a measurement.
{"formula": "Pb(OH)At", "space_group": "Pnma", "property": "electric field gradients and quadrupole couplings", "method": {"name": "r²SCAN", "program": "dft", "known_error": "In our tests on 74 crystals, 83 quadrupole couplings of various elements lay typically 10% from the measured ones, and within 25% four times in five, though small ones can be far off."}, "notes": ["The gradients are for atoms at rest. Vzz is the tensor's principal value of largest size. A coupling is the size of eQVzz/h, for the isotope's tabulated quadrupole moment Q (Stone, IAEA, INDC(NDS)-0833, 2021).", "Spin–orbit coupling is left out, which can move the gradients at and beside Pb and At. In our tests it moved some heavy elements' by next to nothing, and Bi's in Bi₂Se₃ by over half.", "We haven't compared a gradient at Pb and At with measurement, so the known error doesn't cover it.", "Our tests had no ²H. Where water or a CH₃, NH₃ or NH₄ group turns, a measured coupling is an average, and can be far smaller.", "The remaining notes are on the crystal's structure and ground state.", "Nearly all the compounds of At from which the hull is built are copies of like elements' compounds, so a missing competing phase is likelier than usual.", "Spin–orbit coupling, left out unless a result names it, is strong in At. In our r²SCAN tests it raised four astatides' formation energies by 0.2 eV per At atom, lowered KAtF₄'s by as much, and narrowed the astatides' gaps by up to 0.9 eV.", "The gap in r²SCAN is typically 20 to 30% too narrow, by our tests.", "With spin–orbit coupling a gap in r²SCAN is usually too narrow, so it needn't be nearer the real one than the gap without."], "values": {"sites": {"Pb": {"Vzz_1e21_V_per_m2": -12.6, "asymmetry": 0.43}, "O": {"Vzz_1e21_V_per_m2": 10.5, "asymmetry": 0.08, "Vzz_axis": "towards a neighbouring H", "isotope": "17O", "quadrupole_coupling_size_MHz": 6.48, "highest_NQR_line_MHz": 1.94}, "H": {"Vzz_1e21_V_per_m2": 4.27, "asymmetry": 0.0, "isotope": "2H", "quadrupole_coupling_size_MHz": 0.295, "highest_NQR_line_MHz": 0.222}, "At": {"Vzz_1e21_V_per_m2": 17.1, "asymmetry": 0.18}}}, "structure": {"cell": {"a": 8.096, "b": 4.288, "c": 10.723}, "sites": [["Pb", "4c", 0.1743, 0.25, 0.0794], ["O", "4c", 0.3882, 0.25, 0.4677], ["H", "4c", 0.3185, 0.25, 0.3943], ["At", "4c", 0.4501, 0.25, 0.8199]], "relaxed_in": "r²SCAN", "starting_structure": "a guess, made by putting other elements into another crystal's structure, with its cell estimated from like compounds, by learned potentials and a fit to DFT's volumes"}, "ground_state": {"method": "r²SCAN", "program": "dft", "energy_above_hull_meV_per_atom": 0, "magnetic_order": "none"}, "notes_on_the_results": {"notes": ["Among the atoms of O, Vzz lies along 2 different directions.", "By Löwdin's projections, O's p orbital along the axis of Vzz holds 1.50 electrons, and the two across it 1.76 each on average. These counts move charge from anions to cations, so they compare only between sites with like neighbours, and to about 0.03 electron. In our tests such counts followed large changes of a gradient, but not always those of about 10%."]}, "run_times": {"this_property": ["r²SCAN single point with electric field gradients (16 atoms, 120 k-points): 34 s on 4 vCPUs (Intel Xeon).", "r²SCAN single point (16 atoms, 120 k-points): 56 s on 4 vCPUs (Intel Xeon).", "Together these used 6.0 vCPU-minutes."]}}